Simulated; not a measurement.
{"formula": "AgInS2", "space_group": "I-42d", "property": "point defect", "of": {"defect": "Sn on In's site"}, "method": {"name": "DD-RSH-CAM supercell at one k-point, with the atoms relaxed from where r²SCAN left them after a search in PBEsol, and corrected for its size, with r²SCAN's changes of energy in a larger supercell of 96 atoms", "program": "VASP 6.6.1, with our DFT code for the band gap and the permittivities, and pydefect 0.10.1 for the correction", "known_error": "Seventeen donors' levels were 0.19 eV from measured ones on average, but the six deeper than 0.1 eV were 0.4 off and the worst 1.7; those tests had no larger supercell and no relaxation in the hybrid."}, "notes": ["Charges from +1 to −1 were calculated, in a supercell of 48 atoms whose images lie 10.9 Å apart. There, at one mean-value k-point, away from Γ, VASP relaxed eight defect structures with PBEsol, and then, with r²SCAN, the best at each charge that the defect held. A relaxation stops, often at its first step in the second functional, once it is predicted to gain under 4 meV more in the first or 8 meV in the second, and that gain is counted. One that runs out of steps may have up to 50 meV left. The size correction (after Kumagai and Oba) uses a static permittivity of 9.5 to 10.1 by axis.", "Only the nearest neighbours are listed, so longer bonds may be left out.", "The remaining notes are on the crystal's structure and ground state.", "r²SCAN puts Cu's and Ag's filled d levels too high, so such a compound's gap is typically 0.6 to 1.1 eV too narrow, and can close."], "caution": "Some of these results are doubtful; see the notes after them.", "values": {"host_band_gap_eV": 2.06, "stable_charges": [1, 0], "further_charges_may_be_stable": true, "transition_levels": [{"charges": "+1/0", "above_valence_band_eV": null, "below_conduction_band_eV": null}]}, "structure": {"cell": {"a": 5.897, "c": 11.328}, "sites": [["Ag", "4a", 0, 0, 0], ["In", "4b", 0, 0, 0.5], ["S", "8d", 0.2618, 0.25, 0.125]], "relaxed_in": "r²SCAN", "starting_structure": "a measured one from the Crystallography Open Database"}, "ground_state": {"method": "r²SCAN", "program": "our DFT code", "energy_above_hull_meV_per_atom": 0, "magnetic_order": "none"}, "notes_on_the_results": {"notes": ["VASP then relaxed the perfect cell and three of the defect's structures in DD-RSH-CAM, on the same lattice. The perfect cell's atoms moved by up to 0.03 Å, which gained 0.08 eV, and the defect's structures were given the same moves beforehand. The valence-band top is the perfect cell's highest level, moved by r²SCAN's step from its k-point to the true top. The gap of 2.06 eV is DD-RSH-CAM's by our DFT code on r²SCAN's structure, plus the 0.11 eV by which relaxing widened it at the cell's k-point. DD-RSH-CAM's share of exact exchange falls from 100% at short range to 15% at long range, which is the inverse of the crystal's electronic permittivity, and is half way between at 0.4 Å.", "With r²SCAN, VASP also relaxed the states that are stable or nearly so in a larger supercell, of 96 atoms whose images lie 13.7 Å apart, and corrected them likewise. That changed their energies by 0.00 eV at +1, 0.00 eV at 0 and 0.00 eV at −1. DD-RSH-CAM wasn't run in that cell, and its energies at those charges are given the same changes.", "As the Fermi level rises through the gap, the defect's charge goes from +1 to 0. (+1/0) isn't settled: at a charge of 0, the search for a trapped electron found only one that has at most a quarter of its orbital on any one atom, and whose depth this method can't give. It isn't known whether the defect can turn negative.", "Counting from the valence-band top, the study from r²SCAN's energies, in HSE06's gap of 1.5 eV, has (+1/0) not settled.", "At a charge of +1, it has 4 S at 2.41 Å, where In had 4 S at 2.46 Å.", "At a charge of −1 it can rearrange, but the best such structure that was found misses being stable by 0.30 eV where it comes nearest: it has 4 S at 2.65 to 2.75 Å, where In had 4 S at 2.46 Å, and lies 0.3 Å off the site.", "The defect's own relaxation in DD-RSH-CAM gained 0.01 eV at +1, 0.01 eV at 0 and 0.02 eV at −1.", "These further numbers aren't settled. By DD-RSH-CAM's own states, at +1, 0 and −1, (+1/0) lies 0.09 eV inside the conduction band."]}, "run_times": {"this_property": ["Our DFT code, r²SCAN DFPT permittivity and Born charges with their ground state (8 atoms, 147 k-points, further k-points of its own for the field's response): 27 s on 16 vCPUs (AMD EPYC).", "Our DFT code, RPA@r²SCAN dielectric matrix at one q-point with its ground state (8 atoms, 4 k-points, 822 empty bands, 150 eV screening cutoff): 30 s on 16 vCPUs (Intel Xeon).", "Our DFT code, DD-RSH-CAM single point (8 atoms, 75 k-points): 67 s on 16 vCPUs (Intel Xeon).", "Our DFT code, DD-RSH-CAM's screened stand-in single point with band energies (8 atoms, 75 k-points, bands at 2 k-points): 31 s on 16 vCPUs (AMD EPYC).", "Our DFT code, r²SCAN single point (8 atoms, 75 k-points): 8 s on 4 vCPUs (Intel Xeon).", "Our DFT code, HSE06 single point with band energies (8 atoms, 75 k-points, bands at 2 k-points): 42 s on 16 vCPUs (AMD EPYC).", "Our DFT code, r²SCAN single point with band energies (8 atoms, 5×5×5 k-mesh, bands at 4 k-points): 10 s on 4 vCPUs (AMD EPYC).", "Our DFT code, r²SCAN DFPT Γ-point phonons, permittivity and Born charges with their ground state (8 atoms, 147 k-points, further k-points of its own for the field's response): 46 s on 16 vCPUs (Intel Xeon).", "pydefect, finite-size charge corrections, 15 runs: 1 to 3 s each on 4 vCPUs, summing to 29 s.", "Its runs, timed or not, include those on the perfect crystal, and the semilocal search for the defect's structures."]}}